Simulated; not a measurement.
{"formula": "AgInW2O8", "space_group": "P2/c", "property": "vacancy", "of": {"defect": "O vacancy", "site": ["O", "4g", 0.369, 0.3961, 0.4514], "charge": 0}, "method": {"name": "r²SCAN supercell, relaxed in a fixed cell", "program": "dft", "known_error": "In 25 pure metals the vacancy's energy was 0.3 eV from the measured one on average and up to 1.1 eV off, and O's in twelve oxides 0.8 eV and up to 1.9; no alloy or metallic compound was checked, and of magnetic compounds only two oxides, whose O vacancies were 0.3 and 0.9 eV too high."}, "notes": ["It is in a supercell of 96 atoms that repeats every 11.6 Å.", "In the compound the chemical potential of O is at most its element's, and wherever it is lower, the vacancy costs less by as much.", "Only the neutral defect was calculated, though in a crystal with a gap a charged one may cost less.", "An element's sites are numbered in the order in which the structure lists them.", "The values leave out spin–orbit coupling.", "The remaining notes are on the crystal's structure and ground state.", "r²SCAN puts Cu's and Ag's filled d levels too high, so such a compound's gap is typically 0.8 to 1.5 eV too narrow, and can close."], "values": {"formation_energy_with_its_atom_put_in_its_element_eV": 4.3, "the_same_with_no_atom_moved_eV": 5.2, "element_as": "O₂ molecules", "change_of_net_moment_muB": 0.0}, "structure": {"cell": {"a": 10.271, "b": 5.84, "c": 5.039, "beta": 90.84}, "sites": [["Ag", "2e", 0, 0.186, 0.25], ["In", "2f", 0.5, 0.1858, 0.25], ["W", "4g", 0.2597, 0.3223, 0.7549], ["O", "4g", 0.1476, 0.1319, 0.6197], ["O", "4g", 0.1714, 0.4051, 0.0622], ["O", "4g", 0.369, 0.3961, 0.4514], ["O", "4g", 0.3847, 0.1234, 0.8963]], "relaxed_in": "r²SCAN", "starting_structure": "a calculated one from the Materials Project"}, "ground_state": {"method": "r²SCAN", "program": "dft", "energy_above_hull_meV_per_atom": 0, "magnetic_order": "none"}, "notes_on_the_results": {"notes": ["Of the sites that DFT relaxed, the cheapest is O3.", "Relaxing moves the nearest atoms: 2 W by 0.09 Å outwards on average; 1 In by 0.65 Å inwards. The distances that shorten by 0.4 Å or more, to under 3.6 Å, are 1 In–W from 3.66 to 3.21 Å, 1 In–W from 3.79 to 3.27 Å and 1 In–O from 3.16 to 2.75 Å.", "The crystal's gap in r²SCAN is 2.41 eV, and the vacancy leaves no level deep in it, and no free electrons or holes. Its filled levels lie up to about 0.2 eV above the valence band, so any electrons that it frees lie there or lower.", "A learned potential (PET-OMat) gave DFT its first guesses, and found no other low minimum by pushing the atoms around this vacancy. From the undistorted crystal, DFT reached the same energy. Also relaxed: O2, 0.38 eV higher (its largest move is Ag's 1.21 Å, its shortest new contact is Ag–W at 2.83 Å and its highest filled level lies about 0.7 eV above the valence band); O4, 0.68 eV higher (its largest move is In's 0.65 Å and its shortest new contact is In–W at 3.09 Å); O1, 0.69 eV higher (its largest move is Ag's 1.15 Å, its shortest new contact is Ag–Ag at 2.67 Å and its highest filled level lies about 0.9 eV above the valence band)."]}, "run_times": {"this_property": ["The learned potential PET-OMat, relaxations of a supercell with a vacancy (95 atoms, 4 defect positions): 4.2 min on 16 vCPUs (AMD EPYC).", "r²SCAN relaxation in a fixed cell, 9 runs (4 k-points): from 31 s (96 atoms, 6 steps) to 68 s (95 atoms, 14 steps) on 16 vCPUs, summing to 7.0 min.", "r²SCAN single point, 21 runs (95 atoms): from 18 s (4 k-points) to 51 s (16 k-points) on 16 vCPUs (AMD EPYC), summing to 12 min.", "r²SCAN single point, 2 runs (24 atoms): 10 s (16 k-points) and 17 s (64 k-points) on 4 vCPUs (AMD EPYC).", "Together these used 6.2 vCPU-hours.", "Its runs, timed or not, include those on the perfect crystal, but not any shared ones behind its element's energy."]}}